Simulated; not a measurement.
{"formula": "AgCuF5", "space_group": "P-1", "property": "relaxed structure and formation energy", "method": {"name": "r²SCAN", "program": "dft", "known_error": "On oxides and halides in our tests, it missed measured formation enthalpies by 0.07 eV per atom and volumes by 1% on average. Its competing phases and elements may have used any of our builds. Put on one zero, their energies agreed within 0.13 meV per atom in nine of ten, but about one magnetic run in fifty ended in another state."}, "notes": ["A learned potential took the relaxation's first steps, and DFT finished it. No distortion of lower symmetry was looked for, except any that an order of spins or orbitals brings, so the crystal may be unstable against one.", "The hull is built from a list of measured and predicted phases of these elements, in the same method. Most of those were relaxed by a learned potential and then loosely by DFT, which in a few left the potential's cell as it was.", "In our tests the cohesive energies of 22 transition metals missed by 0.4 eV per atom on average, and a compound carries its elements' errors in proportion.", "A label such as F1 counts that element's sites, in the structure's order.", "The formation energy is relative to fcc Ag, fcc Cu and F₂ molecules.", "Our list of phases has no other structure of this formula, so none was compared.", "Its gap is called direct or indirect in the zone of the magnetic cell, which is twice as large as the crystal's primitive cell and folds its bands.", "r²SCAN can choose the wrong magnetic order, or give one to a crystal that really has none."], "caution": "Some of these results are doubtful; see the notes after them.", "values": {"formation_energy_eV_per_atom": -1.526, "energy_above_hull_meV_per_atom": 0, "cohesive_energy_eV_per_atom": 3.12, "band_gap_eV": 0.67, "gap_is_direct": false, "least_direct_gap_eV": 0.69, "density_g_per_cm3": 4.79, "volume_Å3_per_atom": 13.2, "magnetic_order": "antiferromagnetic", "kind_of_order_is_decided_in_this_method": true, "net_moment_μB_per_formula_unit": 0.0, "dimensions_of_bonding": 3, "is_polar": false, "nearest_neighbours_Å": {"Cu–F": 1.88, "Ag–F": 2.02}, "neighbours": {"Ag": "6 F (2 at 2.02, 2 at 2.09 and 2 at 2.59 Å) [AgF₆ octahedron, uneven bonds, angles 73 to 107°]", "Cu": "6 F (4 at 1.88 and 2 at 1.89 Å) [CuF₆ octahedron]", "F1": "2 Cu at 1.88 Å (180° apart)", "F2": "1 Cu at 1.88 Å and 1 Ag at 2.02 Å (Cu–F–Ag 157°)", "F3": "1 Cu at 1.89 Å and 2 Ag at 2.09 and 2.59 Å"}, "shortest_distances_of_other_pairs_Å": {"Ag–Cu": 3.57, "Ag–Ag": 3.77, "Cu–Cu": 3.77}, "lowest_mixture_of_other_formulas": [{"formula": "CuF3", "space_group": "R-3c", "share_of_atoms": 0.571, "formation_energy_eV_per_atom": -1.662, "structure_is_from": "our own calculations"}, {"formula": "AgF2", "space_group": "Pbca", "share_of_atoms": 0.429, "formation_energy_eV_per_atom": -1.328, "structure_is_from": "the Materials Project"}], "energy_above_that_mixture_meV_per_atom": -6}, "structure": {"cell": {"a": 3.766, "b": 5.315, "c": 5.154, "alpha": 93.9, "beta": 108.16, "gamma": 106.84}, "sites": [["Ag", "1a", 0, 0, 0], ["Cu", "1g", 0, 0.5, 0.5], ["F", "1h", 0.5, 0.5, 0.5], ["F", "2i", 0.0571, 0.3182, 0.8036], ["F", "2i", 0.2409, 0.8298, 0.7485]], "relaxed_in": "r²SCAN", "before_relaxation": {"source": "a calculated one, made by putting other elements into a structure from the Materials Project or the Crystallography Open Database and relaxing it with the learned potential PET-OMat", "space_group": "P-1", "cell": {"a": 3.826, "b": 5.319, "c": 5.376, "alpha": 94.69, "beta": 105.49, "gamma": 107.9}, "sites": [["Ag", "1a", 0, 0, 0], ["Cu", "1g", 0, 0.5, 0.5], ["F", "1h", 0.5, 0.5, 0.5], ["F", "2i", 0.015, 0.2882, 0.7808], ["F", "2i", 0.2391, 0.8231, 0.7654]]}}, "notes_on_the_results": {"notes": ["Through its 6 F, Ag shares edges with 2 Ag, and corners with 6 Cu. Through its 6 F, Cu shares corners with 6 Ag and 2 Cu (Cu–F–Cu 180°).", "Without a U, the gap in r²SCAN of a compound with moments on an open d shell can be several times too narrow."]}, "run_times": {"relaxation_and_ground_state": ["The learned potential PET-MAD, first guess at the structure, which DFT may not use (7 atoms): 12 s on 4 vCPUs (AMD EPYC).", "r²SCAN single point (7 atoms, 96 k-points, spin-polarised): 33 s on 4 vCPUs (AMD EPYC).", "r²SCAN single point, 2 runs (14 atoms, spin-polarised, light settings): 20 s (180 k-points) and 21 s (175 k-points) on 16 vCPUs (AMD EPYC).", "r²SCAN relaxation, 3 runs (spin-polarised): from 20 s (14 atoms, 120 k-points, 7 steps) to 26 s (7 atoms, 432 k-points, 8 steps) on 16 vCPUs (AMD EPYC), summing to 72 s.", "r²SCAN single point, 2 runs (7 atoms): 12 s (315 k-points, light settings) and 12 s (96 k-points, spin-polarised) on 4 vCPUs (AMD EPYC).", "r²SCAN single point, 19 runs (spin-polarised): from 7 s (7 atoms, 324 k-points, light settings) to 21 s (7 atoms, 1,040 k-points) on 16 vCPUs (AMD EPYC), summing to 3.8 min.", "r²SCAN single point with band energies, 2 runs (14 atoms, 245 k-points, spin-polarised): 19 s (bands at 58 k-points) and 29 s (bands at 342 k-points) on 16 vCPUs (AMD EPYC).", "Together these used 1.8 vCPU-hours."]}}